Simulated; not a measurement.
{"series": "Ga in place of an atom near conductors' faces", "what_changes": "the face and the site", "about": "These values are gathered from the members' own records, and the series may have further members that aren't given here. A pair of members is compared in the methods that have both. The methods disagree on it if two put it in opposite orders, each by more than any stated margin, and it's otherwise too close to tell if one is within that margin. Signs are counted likewise. A percentage is null where the mean size is within the margin. Agreement between methods doesn't show that they're right.", "quantities": [{"quantity": "the formation energy at the inner site, in eV", "methods_and_checks": ["Plane-wave PAW DFT in VASP 6.6.1, with its usual datasets at 450 eV. rev-vdW-DF2 made the structures, from the proposals of the learned potential PET-MAD. RPBE, BEEF-vdW and r²SCAN+rVV10 are single points on those, with all lengths scaled to each one's own lattice. The face is an ideal one, in a small cell with no other defect, and energies are electronic unless they say otherwise. The outer site is that element's outermost, and the inner one the deepest that was calculated on the same sublattice, each with its depth under the face's outermost atoms. B, C, N, O, P, S, the halogens, Ga, As, In and Sb are counted from their hydrides less H2, H from H2, Mn from its free atom, and the rest from their solids. Our check against measurements, mostly quoted ones, had only lone atoms in pure metals, with no halogen and only two on a lattice site. It added the interstitials' zero-point energies. For the deepest H's energy against the enthalpy of solution in the bulk, in 14 cases (H), rev-vdW-DF2 was off by a mean 0.11 eV (24% of their mean size), and by 21% in the changes between them, which met our mark. The first figure is 42% in RPBE, 52% in BEEF-vdW and 23% in r²SCAN+rVV10. For the face's state against the deepest, beside the enthalpy of segregation, in 15 cases (C, S, Si and H), rev-vdW-DF2 was off by a mean 0.29 eV (23% of their mean size), and by 56% in the changes between them, which missed our mark. The first figure is 25% in RPBE, 25% in BEEF-vdW and 30% in r²SCAN+rVV10. Those on a lattice site were off by 0.70 eV (50%) and 0.75 eV (79%), against measurements that we had marked beforehand as weak."], "members": [{"member": "Al at 0.0 and 4.1 Å in CoAl(110)", "note": "The state at 2.1 Å may be a magnet, as its test with spin gave no usable energy."}, {"member": "Al at 0.0 and 4.2 Å in NiAl(110)"}, {"member": "Al at 0.0 and 4.2 Å in RuAl(110)"}, {"member": "Al at 0.0 and 4.3 Å in RhAl(110)", "RPBE": -0.3}, {"member": "Al at 0.0 and 4.7 Å in Al(111)", "rev-vdW-DF2": -1.39, "BEEF-vdW": -1.19, "r²SCAN+rVV10": -1.37}, {"member": "Al at 0.0 and 4.7 Å in θ-CuAl₂(001)", "note": "The state at 0.0 Å may be a magnet, as its test with spin gave no usable energy.", "rev-vdW-DF2": -1.3, "BEEF-vdW": -1.15, "r²SCAN+rVV10": -1.31}, {"member": "Al at 0.0 and 4.9 Å in Al₃Sc(111)", "rev-vdW-DF2": -1.59, "RPBE": -1.24, "BEEF-vdW": -1.4, "r²SCAN+rVV10": -1.67}, {"member": "Al at 0.0 and 5.3 Å in Al₃Ta(110)", "rev-vdW-DF2": -1.29, "BEEF-vdW": -1.08, "r²SCAN+rVV10": -1.34}, {"member": "Al at 0.0 and 5.4 Å in Al₃Ti(110)", "rev-vdW-DF2": -1.48, "BEEF-vdW": -1.27, "r²SCAN+rVV10": -1.54}, {"member": "Al at 0.0 and 5.5 Å in γ-TiAl(110)", "rev-vdW-DF2": -1.65, "RPBE": -1.25, "BEEF-vdW": -1.43, "r²SCAN+rVV10": -1.75}, {"member": "Al at 0.0 and 5.7 Å in NiAl(100)", "note": "The clean slab may be a magnet, as its test with spin gave no usable energy.", "rev-vdW-DF2": -0.9}, {"member": "Al at 0.0 and 5.8 Å in RuAl(100)"}, {"member": "Co at 0.0 and 3.8 Å in CoSi₂(110)", "note": "The state at 1.9 Å isn't the lowest that was found. A structure with one of the film's atoms moved by over 1.5 Å lies 0.25 eV lower, in rev-vdW-DF2 on the structures' mesh, and such structures weren't sought for themselves.", "BEEF-vdW": 1.0}, {"member": "Co at 0.0 and 4.0 Å in Co(0001)", "rev-vdW-DF2": -1.85, "RPBE": -1.41, "BEEF-vdW": -1.62, "r²SCAN+rVV10": -1.8}, {"member": "Co at 0.1 and 4.3 Å in CoSi(100)", "note": "The clean slab may be a magnet, as its test with spin gave no usable energy. The state at 3.0 Å isn't the lowest that was found. A structure with one of the film's atoms moved by over 1.5 Å lies 0.32 eV lower, in rev-vdW-DF2 on the structures' mesh, and such structures weren't sought for themselves.", "rev-vdW-DF2": 1.03, "RPBE": 1.32, "BEEF-vdW": 1.19}, {"member": "Co at 0.2 and 4.1 Å in CoAl(110)", "note": "The state at 2.1 Å may be a magnet, as its test with spin gave no usable energy. The state at 2.1 Å isn't the lowest that was found. A structure with one of the film's atoms moved by over 1.5 Å lies 0.51 eV lower, in rev-vdW-DF2 on the structures' mesh, and such structures weren't sought for themselves."}, {"member": "Co at 0.7 and 3.8 Å in CoSi₂(111)", "note": "At 0.7 Å the guest lies 1.1 Å off the site, beside or over the vacancy, rather than in it."}, {"member": "Cu at 0.0 and 3.7 Å in Cu(110)", "rev-vdW-DF2": -1.83, "RPBE": -1.49, "BEEF-vdW": -1.68, "r²SCAN+rVV10": -1.96}, {"member": "Cu at 0.0 and 4.1 Å in Cu(111)", "rev-vdW-DF2": -1.85, "RPBE": -1.52, "BEEF-vdW": -1.7, "r²SCAN+rVV10": -1.96}, {"member": "Cu at 0.0 and 5.4 Å in Cu(100)", "rev-vdW-DF2": -1.88, "RPBE": -1.53, "BEEF-vdW": -1.73, "r²SCAN+rVV10": -1.99}, {"member": "Cu at 1.0 and 3.5 Å in θ-CuAl₂(001)"}, {"member": "Ir at 0.0 and 3.8 Å in Ir(100)", "rev-vdW-DF2": -1.67, "RPBE": -1.39, "BEEF-vdW": -1.61, "r²SCAN+rVV10": -1.93}, {"member": "Ir at 0.0 and 4.4 Å in Ir(111)", "rev-vdW-DF2": -1.6, "RPBE": -1.31, "BEEF-vdW": -1.52, "r²SCAN+rVV10": -1.84}, {"member": "Ir at 0.0 and 4.6 Å in Ir(211)", "rev-vdW-DF2": -1.63, "RPBE": -1.33, "BEEF-vdW": -1.55, "r²SCAN+rVV10": -1.88}, {"member": "Ir at 0.6 and 3.5 Å in IrSi(011)", "note": "At 0.6 Å the guest lies 2.0 Å off the site, beside or over the vacancy, rather than in it. The state at 3.5 Å has a whole plane of the film shifted sideways by 0.3 Å, so its energy may depend on the slab's size.", "RPBE": -0.07}, {"member": "Mo at 0.0 and 4.0 Å in Mo(321)", "rev-vdW-DF2": -1.52, "BEEF-vdW": -1.38, "r²SCAN+rVV10": -1.67}, {"member": "Mo at 0.0 and 4.4 Å in Mo(110)", "rev-vdW-DF2": -1.57, "RPBE": -1.21, "BEEF-vdW": -1.43, "r²SCAN+rVV10": -1.72}, {"member": "Mo at 0.0 and 4.6 Å in Mo(100)", "rev-vdW-DF2": -1.19, "r²SCAN+rVV10": -1.32}, {"member": "Mo at 0.0 and 5.2 Å in Mo(111)", "rev-vdW-DF2": -1.15, "BEEF-vdW": -1.01, "r²SCAN+rVV10": -1.26}, {"member": "Mo at 0.1 and 4.6 Å in tetragonal MoSi₂(110)", "rev-vdW-DF2": 2.54, "RPBE": 2.93, "BEEF-vdW": 2.89, "r²SCAN+rVV10": 2.96}, {"member": "Mo at 0.6 and 4.1 Å in Mo₃Si(110)", "rev-vdW-DF2": 0.0, "r²SCAN+rVV10": -0.03}, {"member": "Mo at 1.1 and 5.0 Å in tetragonal MoSi₂(112)", "note": "At 1.1 Å the guest lies 2.4 Å off the site, beside or over the vacancy, rather than in it.", "rev-vdW-DF2": 2.15, "RPBE": 2.49, "BEEF-vdW": 2.43, "r²SCAN+rVV10": 2.54}, {"member": "Mo at 1.2 and 4.6 Å in hexagonal MoSi₂(10-11)", "note": "At 1.2 Å the guest lies 1.2 Å off the site, beside or over the vacancy, rather than in it. The state at 2.4 Å isn't the lowest that was found. A structure with one of the film's atoms moved by over 1.5 Å lies 0.85 eV lower, in rev-vdW-DF2 on the structures' mesh, and such structures weren't sought for themselves.", "rev-vdW-DF2": 2.35, "RPBE": 2.68, "BEEF-vdW": 2.63, "r²SCAN+rVV10": 2.63}, {"member": "N at 0.0 and 4.3 Å in TiN(100)", "note": "At 0.0 Å the guest lies 1.3 Å off the site, beside or over the vacancy, rather than in it. The state at 0.0 Å may be a magnet, as its test with spin gave no usable energy. The state at 2.1 Å may be a magnet, as its test with spin gave no usable energy.", "rev-vdW-DF2": 5.16, "RPBE": 4.86, "BEEF-vdW": 5.09, "r²SCAN+rVV10": 5.36}, {"member": "N at 0.0 and 4.8 Å in ε-TaN(10-11)", "note": "At 0.0 Å the guest lies 1.2 Å off the site, beside or over the vacancy, rather than in it. The state at 0.0 Å isn't the lowest that was found. A structure with the guest over 2.4 Å from the site lies 0.37 eV lower, in rev-vdW-DF2 on the structures' mesh, and such structures weren't sought for themselves.", "rev-vdW-DF2": 5.67, "RPBE": 5.38, "BEEF-vdW": 5.62, "r²SCAN+rVV10": 5.82}, {"member": "Nb at 0.0 and 4.6 Å in Nb(110)", "rev-vdW-DF2": -2.21, "RPBE": -1.83, "BEEF-vdW": -2.02, "r²SCAN+rVV10": -2.45}, {"member": "Nb at 0.7 and 4.1 Å in NbSi₂(10-12)", "rev-vdW-DF2": 2.34, "RPBE": 2.64, "BEEF-vdW": 2.6, "r²SCAN+rVV10": 2.63}, {"member": "Ni at 0.0 and 4.0 Å in Ni(111)", "rev-vdW-DF2": -2.46, "RPBE": -2.04, "BEEF-vdW": -2.29, "r²SCAN+rVV10": -2.51}, {"member": "Ni at 0.0 and 4.4 Å in δ-Ni₂Si(100)", "note": "The clean slab may be a magnet, as its test with spin gave no usable energy. The state at 3.8 Å has one of the film's atoms 1.3 Å off its site, so its energy includes that rearrangement.", "rev-vdW-DF2": -0.07, "BEEF-vdW": 0.09}, {"member": "Ni at 0.0 and 5.2 Å in Ni(100)", "rev-vdW-DF2": -2.53, "RPBE": -2.1, "BEEF-vdW": -2.35, "r²SCAN+rVV10": -2.54}, {"member": "Ni at 0.1 and 5.0 Å in NiSi(010)", "note": "At 0.1 Å the guest lies 1.0 Å off the site, beside or over the vacancy, rather than in it. The state at 1.6 Å isn't the lowest that was found. A structure with one of the film's atoms moved by over 1.5 Å lies 0.77 eV lower, in rev-vdW-DF2 on the structures' mesh, and such structures weren't sought for themselves."}, {"member": "Ni at 0.2 and 4.2 Å in NiAl(110)", "note": "At 0.2 Å the guest lies 0.8 Å off the site, beside or over the vacancy, rather than in it.", "RPBE": 0.7}, {"member": "Ni at 0.3 and 4.0 Å in NiSi(111)", "note": "At 0.3 Å the guest lies 0.9 Å off the site, beside or over the vacancy, rather than in it. The state at 0.5 Å has one of the film's atoms 1.2 Å off its site, so its energy includes that rearrangement. The state at 1.7 Å isn't the lowest that was found. A structure with the guest over 2.4 Å from the site lies 0.70 eV lower, in rev-vdW-DF2 on the structures' mesh, and such structures weren't sought for themselves."}, {"member": "Ni at 0.7 and 3.8 Å in NiSi₂(111)", "note": "At 0.7 Å the guest lies 1.7 Å off the site, beside or over the vacancy, rather than in it.", "rev-vdW-DF2": 1.75, "RPBE": 2.03, "BEEF-vdW": 1.88, "r²SCAN+rVV10": 2.24}, {"member": "Ni at 1.4 and 4.3 Å in NiAl(100)", "note": "The clean slab may be a magnet, as its test with spin gave no usable energy. The state at 1.4 Å may be a magnet, as its test with spin gave no usable energy. The state at 1.4 Å isn't the lowest that was found. A structure with the guest over 2.4 Å from the site lies 1.47 eV lower, in rev-vdW-DF2 on the structures' mesh, and such structures weren't sought for themselves. The state at 4.3 Å may be a magnet, as its test with spin gave no usable energy."}, {"member": "Pd at 0.0 and 3.9 Å in Pd(100)", "rev-vdW-DF2": -3.59, "RPBE": -3.22, "BEEF-vdW": -3.43, "r²SCAN+rVV10": -3.77}, {"member": "Pd at 0.0 and 4.5 Å in Pd(111)", "rev-vdW-DF2": -3.57, "RPBE": -3.22, "BEEF-vdW": -3.42, "r²SCAN+rVV10": -3.77}, {"member": "Pt at 0.0 and 4.6 Å in Pt(111)", "rev-vdW-DF2": -3.16, "RPBE": -2.87, "BEEF-vdW": -3.05, "r²SCAN+rVV10": -3.46}, {"member": "Pt at 1.0 and 4.0 Å in PtSi(011)", "note": "At 1.0 Å the guest lies 1.2 Å off the site, beside or over the vacancy, rather than in it.", "rev-vdW-DF2": 1.01, "RPBE": 1.38, "BEEF-vdW": 1.15}, {"member": "Rh at 0.2 and 4.3 Å in RhAl(110)", "rev-vdW-DF2": 1.52, "RPBE": 1.81, "BEEF-vdW": 1.7, "r²SCAN+rVV10": 1.63}, {"member": "Rh at 0.5 and 3.3 Å in MnP-type RhSi(011)", "note": "At 0.5 Å the guest lies 1.3 Å off the site, beside or over the vacancy, rather than in it. The state at 3.3 Å has a whole plane of the film shifted sideways by 0.3 Å, so its energy may depend on the slab's size."}, {"member": "Ru at 0.0 and 3.9 Å in Ru(10-15)", "rev-vdW-DF2": -1.56, "RPBE": -1.27, "BEEF-vdW": -1.5, "r²SCAN+rVV10": -1.76}, {"member": "Ru at 0.0 and 4.2 Å in Ru(0001)", "rev-vdW-DF2": -1.48, "RPBE": -1.18, "BEEF-vdW": -1.42, "r²SCAN+rVV10": -1.66}, {"member": "Ru at 0.0 and 4.2 Å in RuAl(110)"}, {"member": "Ru at 0.0 and 4.4 Å in Ru(10-11)", "rev-vdW-DF2": -1.5, "RPBE": -1.2, "BEEF-vdW": -1.44, "r²SCAN+rVV10": -1.68}, {"member": "Ru at 0.0 and 4.6 Å in Ru(10-10)", "rev-vdW-DF2": -1.47, "RPBE": -1.17, "BEEF-vdW": -1.41, "r²SCAN+rVV10": -1.64}, {"member": "Ru at 0.2 and 4.2 Å in CsCl-type RuSi(110)", "rev-vdW-DF2": 1.68, "RPBE": 2.02, "BEEF-vdW": 1.94, "r²SCAN+rVV10": 2.02}, {"member": "Ru at 1.3 and 4.3 Å in RuAl(100)", "rev-vdW-DF2": -1.06, "r²SCAN+rVV10": -1.27}, {"member": "Sc at 0.0 and 4.8 Å in ScSi(010)", "note": "The state at 0.0 Å may be a magnet, as its test with spin gave no usable energy. The state at 2.6 Å may be a magnet, as its test with spin gave no usable energy. The state at 4.8 Å may be a magnet, as its test with spin gave no usable energy.", "rev-vdW-DF2": 1.36, "RPBE": 1.57, "BEEF-vdW": 1.47, "r²SCAN+rVV10": 1.61}, {"member": "Sc at 0.2 and 4.9 Å in Al₃Sc(111)", "rev-vdW-DF2": 1.27, "RPBE": 1.41, "BEEF-vdW": 1.4, "r²SCAN+rVV10": 1.52}, {"member": "Si at 0.0 and 3.2 Å in Mo₃Si(110)"}, {"member": "Si at 0.0 and 3.8 Å in CoSi₂(110)"}, {"member": "Si at 0.0 and 4.1 Å in NbSi₂(10-12)"}, {"member": "Si at 0.0 and 4.2 Å in CsCl-type RuSi(110)", "rev-vdW-DF2": -1.01, "r²SCAN+rVV10": -1.17}, {"member": "Si at 0.0 and 4.2 Å in MnP-type RhSi(011)"}, {"member": "Si at 0.0 and 4.2 Å in TaSi₂(10-12)"}, {"member": "Si at 0.0 and 4.4 Å in CoSi(100)", "note": "The clean slab may be a magnet, as its test with spin gave no usable energy."}, {"member": "Si at 0.0 and 4.4 Å in tetragonal MoSi₂(112)"}, {"member": "Si at 0.0 and 4.4 Å in tetragonal WSi₂(112)"}, {"member": "Si at 0.0 and 4.5 Å in IrSi(011)", "BEEF-vdW": -0.4}, {"member": "Si at 0.0 and 4.5 Å in hexagonal MoSi₂(10-11)", "rev-vdW-DF2": -1.0, "r²SCAN+rVV10": -1.08}, {"member": "Si at 0.0 and 4.5 Å in tetragonal MoSi₂(110)"}, {"member": "Si at 0.0 and 4.6 Å in NiSi₂(111)", "rev-vdW-DF2": -1.72, "RPBE": -1.34, "BEEF-vdW": -1.56, "r²SCAN+rVV10": -1.86}, {"member": "Si at 0.0 and 4.9 Å in NiSi(111)", "rev-vdW-DF2": -1.24, "RPBE": -0.9, "BEEF-vdW": -1.12, "r²SCAN+rVV10": -1.32}, {"member": "Si at 0.0 and 5.0 Å in NiSi(010)", "rev-vdW-DF2": -1.2, "r²SCAN+rVV10": -1.28}, {"member": "Si at 0.0 and 5.0 Å in TiSi(210)"}, {"member": "Si at 0.0 and 5.1 Å in PtSi(011)", "rev-vdW-DF2": -1.71, "RPBE": -1.35, "BEEF-vdW": -1.6, "r²SCAN+rVV10": -1.88}, {"member": "Si at 0.0 and 5.1 Å in Ti₅Si₃(0001)"}, {"member": "Si at 0.0 and 5.6 Å in ZrSi₂(021)", "rev-vdW-DF2": -1.23, "BEEF-vdW": -1.03, "r²SCAN+rVV10": -1.35}, {"member": "Si at 0.0 and 6.1 Å in CoSi₂(111)"}, {"member": "Si at 0.4 and 5.4 Å in ScSi(010)", "note": "The state at 0.4 Å may be a magnet, as its test with spin gave no usable energy. The state at 2.1 Å may be a magnet, as its test with spin gave no usable energy.", "rev-vdW-DF2": -1.09, "r²SCAN+rVV10": -1.23}, {"member": "Si at 0.6 and 3.5 Å in δ-Ni₂Si(100)", "note": "The clean slab may be a magnet, as its test with spin gave no usable energy."}, {"member": "Ta at 0.0 and 4.6 Å in Ta(110)", "rev-vdW-DF2": -1.74, "RPBE": -1.38, "BEEF-vdW": -1.53, "r²SCAN+rVV10": -1.94}, {"member": "Ta at 0.6 and 3.7 Å in ε-TaN(10-11)", "note": "At 0.6 Å the guest lies 1.1 Å off the site, beside or over the vacancy, rather than in it. The state at 0.9 Å isn't the lowest that was found. A structure with one of the film's atoms moved by over 1.5 Å lies 0.39 eV lower, in rev-vdW-DF2 on the structures' mesh, and such structures weren't sought for themselves.", "rev-vdW-DF2": 2.89, "RPBE": 3.01, "BEEF-vdW": 2.86, "r²SCAN+rVV10": 2.88}, {"member": "Ta at 0.8 and 4.2 Å in TaSi₂(10-12)", "note": "At 0.8 Å the guest lies 0.8 Å off the site, beside or over the vacancy, rather than in it.", "rev-vdW-DF2": 2.39, "RPBE": 2.7, "BEEF-vdW": 2.68, "r²SCAN+rVV10": 2.7}, {"member": "Ta at 1.3 and 4.0 Å in Al₃Ta(110)", "note": "At 1.3 Å the guest lies 0.9 Å off the site, beside or over the vacancy, rather than in it. At 4.0 Å the guest lies 0.9 Å off the site, beside or over the vacancy, rather than in it."}, {"member": "Ti at 0.0 and 4.5 Å in Ti(0001)", "note": "The clean slab is 0.02 eV lower with spin in rev-vdW-DF2, with a moment of 5.1 μB. Every method's energy includes that gain, and the structure wasn't relaxed with it. The state at 0.0 Å wasn't fully relaxed, and has a force of 0.05 eV/Å.", "rev-vdW-DF2": -2.72, "RPBE": -2.22, "BEEF-vdW": -2.46, "r²SCAN+rVV10": -2.86}, {"member": "Ti at 0.2 and 4.2 Å in TiN(100)", "rev-vdW-DF2": 2.98, "RPBE": 3.11, "BEEF-vdW": 2.95, "r²SCAN+rVV10": 2.84}, {"member": "Ti at 0.2 and 5.1 Å in Ti₅Si₃(0001)", "note": "The state at 3.8 Å may be a magnet, as its test with spin gave no usable energy."}, {"member": "Ti at 0.4 and 5.1 Å in TiSi(210)", "rev-vdW-DF2": 2.06, "RPBE": 2.29, "BEEF-vdW": 2.22, "r²SCAN+rVV10": 2.26}, {"member": "Ti at 1.3 and 4.0 Å in Al₃Ti(110)", "note": "At 1.3 Å the guest lies 1.0 Å off the site, beside or over the vacancy, rather than in it."}, {"member": "Ti at 1.3 and 4.2 Å in γ-TiAl(110)", "rev-vdW-DF2": -1.44, "RPBE": -1.09, "BEEF-vdW": -1.23, "r²SCAN+rVV10": -1.48}, {"member": "W at 0.0 and 4.4 Å in W(110)"}, {"member": "W at 0.0 and 4.6 Å in W(100)", "RPBE": -0.04}, {"member": "W at 1.2 and 5.1 Å in tetragonal WSi₂(112)", "note": "At 1.2 Å the guest lies 2.0 Å off the site, beside or over the vacancy, rather than in it.", "rev-vdW-DF2": 1.66, "RPBE": 1.98, "BEEF-vdW": 1.93, "r²SCAN+rVV10": 1.96}]}, {"quantity": "the energy at the outer site over that at the inner, in eV", "methods_and_checks": ["Plane-wave PAW DFT in VASP 6.6.1, with its usual datasets at 450 eV. rev-vdW-DF2 made the structures, from the proposals of the learned potential PET-MAD. RPBE, BEEF-vdW and r²SCAN+rVV10 are single points on those, with all lengths scaled to each one's own lattice. The face is an ideal one, in a small cell with no other defect, and energies are electronic unless they say otherwise. The outer site is that element's outermost, and the inner one the deepest that was calculated on the same sublattice, each with its depth under the face's outermost atoms. B, C, N, O, P, S, the halogens, Ga, As, In and Sb are counted from their hydrides less H2, H from H2, Mn from its free atom, and the rest from their solids. Our check against measurements, mostly quoted ones, had only lone atoms in pure metals, with no halogen and only two on a lattice site. It added the interstitials' zero-point energies. For the deepest H's energy against the enthalpy of solution in the bulk, in 14 cases (H), rev-vdW-DF2 was off by a mean 0.11 eV (24% of their mean size), and by 21% in the changes between them, which met our mark. The first figure is 42% in RPBE, 52% in BEEF-vdW and 23% in r²SCAN+rVV10. For the face's state against the deepest, beside the enthalpy of segregation, in 15 cases (C, S, Si and H), rev-vdW-DF2 was off by a mean 0.29 eV (23% of their mean size), and by 56% in the changes between them, which missed our mark. The first figure is 25% in RPBE, 25% in BEEF-vdW and 30% in r²SCAN+rVV10. Those on a lattice site were off by 0.70 eV (50%) and 0.75 eV (79%), against measurements that we had marked beforehand as weak."], "members": [{"member": "Al at 0.0 and 4.1 Å in CoAl(110)", "note": "The state at 2.1 Å may be a magnet, as its test with spin gave no usable energy.", "rev-vdW-DF2": -0.47}, {"member": "Al at 0.0 and 4.2 Å in NiAl(110)", "BEEF-vdW": -0.47, "r²SCAN+rVV10": -0.35}, {"member": "Al at 0.0 and 4.2 Å in RuAl(110)", "BEEF-vdW": -0.5}, {"member": "Al at 0.0 and 4.3 Å in RhAl(110)"}, {"member": "Al at 0.0 and 4.7 Å in Al(111)", "BEEF-vdW": -0.31}, {"member": "Al at 0.0 and 4.7 Å in θ-CuAl₂(001)", "note": "The state at 0.0 Å may be a magnet, as its test with spin gave no usable energy.", "rev-vdW-DF2": -0.32, "RPBE": -0.37}, {"member": "Al at 0.0 and 4.9 Å in Al₃Sc(111)", "rev-vdW-DF2": -0.14, "RPBE": -0.19, "BEEF-vdW": -0.23}, {"member": "Al at 0.0 and 5.3 Å in Al₃Ta(110)", "rev-vdW-DF2": -0.35, "r²SCAN+rVV10": -0.37}, {"member": "Al at 0.0 and 5.4 Å in Al₃Ti(110)", "RPBE": -0.31, "BEEF-vdW": -0.34, "r²SCAN+rVV10": -0.25}, {"member": "Al at 0.0 and 5.5 Å in γ-TiAl(110)", "rev-vdW-DF2": -0.1, "RPBE": -0.19, "r²SCAN+rVV10": -0.08}, {"member": "Al at 0.0 and 5.7 Å in NiAl(100)", "note": "The clean slab may be a magnet, as its test with spin gave no usable energy.", "rev-vdW-DF2": -0.45}, {"member": "Al at 0.0 and 5.8 Å in RuAl(100)", "r²SCAN+rVV10": -0.32}, {"member": "Co at 0.0 and 3.8 Å in CoSi₂(110)", "note": "The state at 1.9 Å isn't the lowest that was found. A structure with one of the film's atoms moved by over 1.5 Å lies 0.25 eV lower, in rev-vdW-DF2 on the structures' mesh, and such structures weren't sought for themselves.", "rev-vdW-DF2": -1.86, "RPBE": -1.72, "BEEF-vdW": -1.82, "r²SCAN+rVV10": -1.85}, {"member": "Co at 0.0 and 4.0 Å in Co(0001)"}, {"member": "Co at 0.1 and 4.3 Å in CoSi(100)", "note": "The clean slab may be a magnet, as its test with spin gave no usable energy. The state at 3.0 Å isn't the lowest that was found. A structure with one of the film's atoms moved by over 1.5 Å lies 0.32 eV lower, in rev-vdW-DF2 on the structures' mesh, and such structures weren't sought for themselves.", "rev-vdW-DF2": -2.2, "RPBE": -2.08, "BEEF-vdW": -2.19, "r²SCAN+rVV10": -2.22}, {"member": "Co at 0.2 and 4.1 Å in CoAl(110)", "note": "The state at 2.1 Å may be a magnet, as its test with spin gave no usable energy. The state at 2.1 Å isn't the lowest that was found. A structure with one of the film's atoms moved by over 1.5 Å lies 0.51 eV lower, in rev-vdW-DF2 on the structures' mesh, and such structures weren't sought for themselves.", "rev-vdW-DF2": -2.29, "RPBE": -2.19, "BEEF-vdW": -2.26, "r²SCAN+rVV10": -2.42}, {"member": "Co at 0.7 and 3.8 Å in CoSi₂(111)", "note": "At 0.7 Å the guest lies 1.1 Å off the site, beside or over the vacancy, rather than in it.", "rev-vdW-DF2": -1.31, "RPBE": -1.28, "BEEF-vdW": -1.35, "r²SCAN+rVV10": -1.27}, {"member": "Cu at 0.0 and 3.7 Å in Cu(110)"}, {"member": "Cu at 0.0 and 4.1 Å in Cu(111)", "RPBE": -0.34}, {"member": "Cu at 0.0 and 5.4 Å in Cu(100)"}, {"member": "Cu at 1.0 and 3.5 Å in θ-CuAl₂(001)", "rev-vdW-DF2": -0.34, "BEEF-vdW": -0.37}, {"member": "Ir at 0.0 and 3.8 Å in Ir(100)", "BEEF-vdW": -1.12, "r²SCAN+rVV10": -1.09}, {"member": "Ir at 0.0 and 4.4 Å in Ir(111)", "RPBE": -1.01, "BEEF-vdW": -1.04}, {"member": "Ir at 0.0 and 4.6 Å in Ir(211)", "rev-vdW-DF2": -1.8, "RPBE": -1.6, "BEEF-vdW": -1.66, "r²SCAN+rVV10": -1.68}, {"member": "Ir at 0.6 and 3.5 Å in IrSi(011)", "note": "At 0.6 Å the guest lies 2.0 Å off the site, beside or over the vacancy, rather than in it. The state at 3.5 Å has a whole plane of the film shifted sideways by 0.3 Å, so its energy may depend on the slab's size.", "r²SCAN+rVV10": -0.4}, {"member": "Mo at 0.0 and 4.0 Å in Mo(321)", "rev-vdW-DF2": -1.57, "RPBE": -1.51, "BEEF-vdW": -1.56, "r²SCAN+rVV10": -1.59}, {"member": "Mo at 0.0 and 4.4 Å in Mo(110)", "rev-vdW-DF2": -1.24, "RPBE": -1.19, "BEEF-vdW": -1.23, "r²SCAN+rVV10": -1.23}, {"member": "Mo at 0.0 and 4.6 Å in Mo(100)", "rev-vdW-DF2": -2.0, "RPBE": -1.91, "BEEF-vdW": -1.95, "r²SCAN+rVV10": -1.91}, {"member": "Mo at 0.0 and 5.2 Å in Mo(111)", "rev-vdW-DF2": -1.82, "RPBE": -1.71, "BEEF-vdW": -1.78, "r²SCAN+rVV10": -1.79}, {"member": "Mo at 0.1 and 4.6 Å in tetragonal MoSi₂(110)", "rev-vdW-DF2": -3.04, "RPBE": -2.96, "BEEF-vdW": -3.07, "r²SCAN+rVV10": -3.2}, {"member": "Mo at 0.6 and 4.1 Å in Mo₃Si(110)"}, {"member": "Mo at 1.1 and 5.0 Å in tetragonal MoSi₂(112)", "note": "At 1.1 Å the guest lies 2.4 Å off the site, beside or over the vacancy, rather than in it.", "rev-vdW-DF2": -1.08, "RPBE": -1.01, "BEEF-vdW": -1.15}, {"member": "Mo at 1.2 and 4.6 Å in hexagonal MoSi₂(10-11)", "note": "At 1.2 Å the guest lies 1.2 Å off the site, beside or over the vacancy, rather than in it. The state at 2.4 Å isn't the lowest that was found. A structure with one of the film's atoms moved by over 1.5 Å lies 0.85 eV lower, in rev-vdW-DF2 on the structures' mesh, and such structures weren't sought for themselves.", "rev-vdW-DF2": -2.33, "RPBE": -2.26, "BEEF-vdW": -2.36, "r²SCAN+rVV10": -2.39}, {"member": "N at 0.0 and 4.3 Å in TiN(100)", "note": "At 0.0 Å the guest lies 1.3 Å off the site, beside or over the vacancy, rather than in it. The state at 0.0 Å may be a magnet, as its test with spin gave no usable energy. The state at 2.1 Å may be a magnet, as its test with spin gave no usable energy.", "rev-vdW-DF2": -4.46, "RPBE": -4.4, "BEEF-vdW": -4.5, "r²SCAN+rVV10": -4.64}, {"member": "N at 0.0 and 4.8 Å in ε-TaN(10-11)", "note": "At 0.0 Å the guest lies 1.2 Å off the site, beside or over the vacancy, rather than in it. The state at 0.0 Å isn't the lowest that was found. A structure with the guest over 2.4 Å from the site lies 0.37 eV lower, in rev-vdW-DF2 on the structures' mesh, and such structures weren't sought for themselves.", "rev-vdW-DF2": -5.36, "RPBE": -5.13, "BEEF-vdW": -5.37, "r²SCAN+rVV10": -5.37}, {"member": "Nb at 0.0 and 4.6 Å in Nb(110)", "rev-vdW-DF2": -0.4, "BEEF-vdW": -0.47}, {"member": "Nb at 0.7 and 4.1 Å in NbSi₂(10-12)", "rev-vdW-DF2": -2.32, "RPBE": -2.28, "BEEF-vdW": -2.48, "r²SCAN+rVV10": -2.45}, {"member": "Ni at 0.0 and 4.0 Å in Ni(111)"}, {"member": "Ni at 0.0 and 4.4 Å in δ-Ni₂Si(100)", "note": "The clean slab may be a magnet, as its test with spin gave no usable energy. The state at 3.8 Å has one of the film's atoms 1.3 Å off its site, so its energy includes that rearrangement.", "rev-vdW-DF2": -1.69, "RPBE": -1.59, "BEEF-vdW": -1.71, "r²SCAN+rVV10": -1.7}, {"member": "Ni at 0.0 and 5.2 Å in Ni(100)"}, {"member": "Ni at 0.1 and 5.0 Å in NiSi(010)", "note": "At 0.1 Å the guest lies 1.0 Å off the site, beside or over the vacancy, rather than in it. The state at 1.6 Å isn't the lowest that was found. A structure with one of the film's atoms moved by over 1.5 Å lies 0.77 eV lower, in rev-vdW-DF2 on the structures' mesh, and such structures weren't sought for themselves.", "rev-vdW-DF2": -2.1, "RPBE": -1.97, "BEEF-vdW": -2.05, "r²SCAN+rVV10": -2.17}, {"member": "Ni at 0.2 and 4.2 Å in NiAl(110)", "note": "At 0.2 Å the guest lies 0.8 Å off the site, beside or over the vacancy, rather than in it.", "rev-vdW-DF2": -1.65, "RPBE": -1.59, "BEEF-vdW": -1.63, "r²SCAN+rVV10": -1.66}, {"member": "Ni at 0.3 and 4.0 Å in NiSi(111)", "note": "At 0.3 Å the guest lies 0.9 Å off the site, beside or over the vacancy, rather than in it. The state at 0.5 Å has one of the film's atoms 1.2 Å off its site, so its energy includes that rearrangement. The state at 1.7 Å isn't the lowest that was found. A structure with the guest over 2.4 Å from the site lies 0.70 eV lower, in rev-vdW-DF2 on the structures' mesh, and such structures weren't sought for themselves.", "rev-vdW-DF2": -1.56, "RPBE": -1.53, "BEEF-vdW": -1.6, "r²SCAN+rVV10": -1.61}, {"member": "Ni at 0.7 and 3.8 Å in NiSi₂(111)", "note": "At 0.7 Å the guest lies 1.7 Å off the site, beside or over the vacancy, rather than in it.", "rev-vdW-DF2": -1.47, "RPBE": -1.37, "BEEF-vdW": -1.49, "r²SCAN+rVV10": -1.7}, {"member": "Ni at 1.4 and 4.3 Å in NiAl(100)", "note": "The clean slab may be a magnet, as its test with spin gave no usable energy. The state at 1.4 Å may be a magnet, as its test with spin gave no usable energy. The state at 1.4 Å isn't the lowest that was found. A structure with the guest over 2.4 Å from the site lies 1.47 eV lower, in rev-vdW-DF2 on the structures' mesh, and such structures weren't sought for themselves. The state at 4.3 Å may be a magnet, as its test with spin gave no usable energy.", "rev-vdW-DF2": -0.19, "BEEF-vdW": -0.17, "r²SCAN+rVV10": -0.06}, {"member": "Pd at 0.0 and 3.9 Å in Pd(100)", "rev-vdW-DF2": -0.02, "RPBE": 0.1, "BEEF-vdW": 0.07, "r²SCAN+rVV10": 0.06}, {"member": "Pd at 0.0 and 4.5 Å in Pd(111)", "rev-vdW-DF2": -0.14, "RPBE": -0.04, "BEEF-vdW": -0.09}, {"member": "Pt at 0.0 and 4.6 Å in Pt(111)", "rev-vdW-DF2": -0.15, "RPBE": -0.01, "BEEF-vdW": -0.07, "r²SCAN+rVV10": -0.01}, {"member": "Pt at 1.0 and 4.0 Å in PtSi(011)", "note": "At 1.0 Å the guest lies 1.2 Å off the site, beside or over the vacancy, rather than in it.", "rev-vdW-DF2": -1.21, "RPBE": -1.08, "BEEF-vdW": -1.15, "r²SCAN+rVV10": -1.2}, {"member": "Rh at 0.2 and 4.3 Å in RhAl(110)", "rev-vdW-DF2": -2.06, "RPBE": -1.95, "BEEF-vdW": -1.99, "r²SCAN+rVV10": -2.12}, {"member": "Rh at 0.5 and 3.3 Å in MnP-type RhSi(011)", "note": "At 0.5 Å the guest lies 1.3 Å off the site, beside or over the vacancy, rather than in it. The state at 3.3 Å has a whole plane of the film shifted sideways by 0.3 Å, so its energy may depend on the slab's size."}, {"member": "Ru at 0.0 and 3.9 Å in Ru(10-15)", "rev-vdW-DF2": -1.86, "RPBE": -1.67, "BEEF-vdW": -1.7, "r²SCAN+rVV10": -1.83}, {"member": "Ru at 0.0 and 4.2 Å in Ru(0001)", "rev-vdW-DF2": -1.54, "RPBE": -1.41, "BEEF-vdW": -1.43, "r²SCAN+rVV10": -1.53}, {"member": "Ru at 0.0 and 4.2 Å in RuAl(110)", "rev-vdW-DF2": -1.57, "RPBE": -1.44, "BEEF-vdW": -1.44, "r²SCAN+rVV10": -1.47}, {"member": "Ru at 0.0 and 4.4 Å in Ru(10-11)", "rev-vdW-DF2": -1.62, "RPBE": -1.47, "BEEF-vdW": -1.48, "r²SCAN+rVV10": -1.6}, {"member": "Ru at 0.0 and 4.6 Å in Ru(10-10)", "rev-vdW-DF2": -1.74, "RPBE": -1.57, "BEEF-vdW": -1.59, "r²SCAN+rVV10": -1.73}, {"member": "Ru at 0.2 and 4.2 Å in CsCl-type RuSi(110)", "rev-vdW-DF2": -2.12, "RPBE": -2.04, "BEEF-vdW": -2.07, "r²SCAN+rVV10": -2.18}, {"member": "Ru at 1.3 and 4.3 Å in RuAl(100)"}, {"member": "Sc at 0.0 and 4.8 Å in ScSi(010)", "note": "The state at 0.0 Å may be a magnet, as its test with spin gave no usable energy. The state at 2.6 Å may be a magnet, as its test with spin gave no usable energy. The state at 4.8 Å may be a magnet, as its test with spin gave no usable energy.", "rev-vdW-DF2": -1.02, "BEEF-vdW": -1.06}, {"member": "Sc at 0.2 and 4.9 Å in Al₃Sc(111)", "rev-vdW-DF2": -1.09, "RPBE": -1.0, "BEEF-vdW": -1.14}, {"member": "Si at 0.0 and 3.2 Å in Mo₃Si(110)", "rev-vdW-DF2": -0.17, "RPBE": -0.2, "r²SCAN+rVV10": -0.07}, {"member": "Si at 0.0 and 3.8 Å in CoSi₂(110)", "BEEF-vdW": -0.6}, {"member": "Si at 0.0 and 4.1 Å in NbSi₂(10-12)", "RPBE": -0.25, "BEEF-vdW": -0.32, "r²SCAN+rVV10": -0.08}, {"member": "Si at 0.0 and 4.2 Å in CsCl-type RuSi(110)"}, {"member": "Si at 0.0 and 4.2 Å in MnP-type RhSi(011)"}, {"member": "Si at 0.0 and 4.2 Å in TaSi₂(10-12)", "rev-vdW-DF2": -0.23, "BEEF-vdW": -0.34}, {"member": "Si at 0.0 and 4.4 Å in CoSi(100)", "note": "The clean slab may be a magnet, as its test with spin gave no usable energy.", "RPBE": -0.47, "r²SCAN+rVV10": -0.37}, {"member": "Si at 0.0 and 4.4 Å in tetragonal MoSi₂(112)", "BEEF-vdW": -1.03}, {"member": "Si at 0.0 and 4.4 Å in tetragonal WSi₂(112)"}, {"member": "Si at 0.0 and 4.5 Å in IrSi(011)", "rev-vdW-DF2": -0.64}, {"member": "Si at 0.0 and 4.5 Å in hexagonal MoSi₂(10-11)", "r²SCAN+rVV10": -0.34}, {"member": "Si at 0.0 and 4.5 Å in tetragonal MoSi₂(110)", "RPBE": -0.6}, {"member": "Si at 0.0 and 4.6 Å in NiSi₂(111)", "rev-vdW-DF2": -0.07, "RPBE": -0.1, "BEEF-vdW": -0.15, "r²SCAN+rVV10": 0.07}, {"member": "Si at 0.0 and 4.9 Å in NiSi(111)", "r²SCAN+rVV10": -0.31}, {"member": "Si at 0.0 and 5.0 Å in NiSi(010)"}, {"member": "Si at 0.0 and 5.0 Å in TiSi(210)", "rev-vdW-DF2": -0.06, "RPBE": -0.1, "BEEF-vdW": -0.17, "r²SCAN+rVV10": 0.03}, {"member": "Si at 0.0 and 5.1 Å in PtSi(011)", "RPBE": -0.14, "r²SCAN+rVV10": 0.0}, {"member": "Si at 0.0 and 5.1 Å in Ti₅Si₃(0001)", "rev-vdW-DF2": -0.17, "RPBE": -0.17, "r²SCAN+rVV10": -0.07}, {"member": "Si at 0.0 and 5.6 Å in ZrSi₂(021)", "RPBE": -0.2, "BEEF-vdW": -0.29, "r²SCAN+rVV10": -0.01}, {"member": "Si at 0.0 and 6.1 Å in CoSi₂(111)", "rev-vdW-DF2": -0.4, "BEEF-vdW": -0.5, "r²SCAN+rVV10": -0.34}, {"member": "Si at 0.4 and 5.4 Å in ScSi(010)", "note": "The state at 0.4 Å may be a magnet, as its test with spin gave no usable energy. The state at 2.1 Å may be a magnet, as its test with spin gave no usable energy.", "rev-vdW-DF2": -0.27, "BEEF-vdW": -0.3}, {"member": "Si at 0.6 and 3.5 Å in δ-Ni₂Si(100)", "note": "The clean slab may be a magnet, as its test with spin gave no usable energy.", "RPBE": -0.14, "BEEF-vdW": -0.18, "r²SCAN+rVV10": -0.05}, {"member": "Ta at 0.0 and 4.6 Å in Ta(110)"}, {"member": "Ta at 0.6 and 3.7 Å in ε-TaN(10-11)", "note": "At 0.6 Å the guest lies 1.1 Å off the site, beside or over the vacancy, rather than in it. The state at 0.9 Å isn't the lowest that was found. A structure with one of the film's atoms moved by over 1.5 Å lies 0.39 eV lower, in rev-vdW-DF2 on the structures' mesh, and such structures weren't sought for themselves.", "rev-vdW-DF2": -3.12, "RPBE": -3.1, "BEEF-vdW": -3.31, "r²SCAN+rVV10": -3.01}, {"member": "Ta at 0.8 and 4.2 Å in TaSi₂(10-12)", "note": "At 0.8 Å the guest lies 0.8 Å off the site, beside or over the vacancy, rather than in it.", "rev-vdW-DF2": -2.2, "RPBE": -2.14, "BEEF-vdW": -2.33, "r²SCAN+rVV10": -2.28}, {"member": "Ta at 1.3 and 4.0 Å in Al₃Ta(110)", "note": "At 1.3 Å the guest lies 0.9 Å off the site, beside or over the vacancy, rather than in it. At 4.0 Å the guest lies 0.9 Å off the site, beside or over the vacancy, rather than in it."}, {"member": "Ti at 0.0 and 4.5 Å in Ti(0001)", "note": "The clean slab is 0.02 eV lower with spin in rev-vdW-DF2, with a moment of 5.1 μB. Every method's energy includes that gain, and the structure wasn't relaxed with it. The state at 0.0 Å wasn't fully relaxed, and has a force of 0.05 eV/Å."}, {"member": "Ti at 0.2 and 4.2 Å in TiN(100)", "BEEF-vdW": -0.6}, {"member": "Ti at 0.2 and 5.1 Å in Ti₅Si₃(0001)", "note": "The state at 3.8 Å may be a magnet, as its test with spin gave no usable energy.", "rev-vdW-DF2": -1.58, "RPBE": -1.5, "BEEF-vdW": -1.56, "r²SCAN+rVV10": -1.65}, {"member": "Ti at 0.4 and 5.1 Å in TiSi(210)", "rev-vdW-DF2": -2.04, "RPBE": -1.92, "BEEF-vdW": -2.03, "r²SCAN+rVV10": -2.11}, {"member": "Ti at 1.3 and 4.0 Å in Al₃Ti(110)", "note": "At 1.3 Å the guest lies 1.0 Å off the site, beside or over the vacancy, rather than in it.", "rev-vdW-DF2": -0.15, "RPBE": -0.09, "BEEF-vdW": -0.15, "r²SCAN+rVV10": -0.1}, {"member": "Ti at 1.3 and 4.2 Å in γ-TiAl(110)", "RPBE": -0.19, "r²SCAN+rVV10": -0.14}, {"member": "W at 0.0 and 4.4 Å in W(110)", "rev-vdW-DF2": -1.73, "RPBE": -1.68, "BEEF-vdW": -1.77, "r²SCAN+rVV10": -1.73}, {"member": "W at 0.0 and 4.6 Å in W(100)", "rev-vdW-DF2": -2.59, "RPBE": -2.48, "BEEF-vdW": -2.58, "r²SCAN+rVV10": -2.43}, {"member": "W at 1.2 and 5.1 Å in tetragonal WSi₂(112)", "note": "At 1.2 Å the guest lies 2.0 Å off the site, beside or over the vacancy, rather than in it.", "rev-vdW-DF2": -1.06, "BEEF-vdW": -1.09, "r²SCAN+rVV10": -1.06}]}]}